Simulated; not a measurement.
{"formula": "SrCaTi2O6", "space_group": "Pmc2_1", "property": "band gap", "method": {"name": "HSE06, without phonons or spin–orbit coupling, but for the values that name the coupling", "program": "dft", "known_error": "In our tests on 25 oxides of early transition metals to which it gave 2 to 4 eV, HSE06 missed the measured gap, mostly an edge of absorption, by 0.4 eV on average, and was usually too wide."}, "notes": ["Coordinates of k are in the reciprocal axes of the conventional cell."], "values": {"band_gap_eV": 3.88, "gap_type": "indirect", "valence_top_at": "zone-boundary point k = (0, 0.5, 0.5)", "conduction_bottom_at": "Γ", "least_direct_gap_eV": 3.93, "least_direct_gap_at": "Γ", "band_gap_with_spin_orbit_eV": 3.87}, "structure": {"cell": {"a": 7.712, "b": 5.474, "c": 5.499}, "sites": [["Sr", "2a", 0, 0.2512, 0], ["Ca", "2b", 0.5, 0.2449, 0.0496], ["Ti", "4c", 0.255, 0.2541, 0.5239], ["O", "2a", 0, 0.2049, 0.5101], ["O", "2b", 0.5, 0.3168, 0.4894], ["O", "4c", 0.2286, 0.4738, 0.2286], ["O", "4c", 0.287, 0.0289, 0.783]], "relaxed_in": "r²SCAN", "starting_structure": "a calculated one from the Alexandria database"}, "ground_state": {"method": "r²SCAN", "program": "dft", "energy_above_hull_meV_per_atom": 13, "band_gap_eV": 2.76, "magnetic_order": "none"}, "notes_on_the_results": {"notes": ["The gap with spin–orbit coupling is HSE06's, less the 0.01 eV that the coupling takes from the gap in r²SCAN on this structure."]}, "run_times": {"this_property": ["HSE06 single point with band energies (20 atoms, 54 k-points, bands at 6 k-points): 39 s on 16 vCPUs (AMD EPYC).", "r²SCAN+SOC single point with band energies (20 atoms, 36 k-points, with a search for the band edges over many further k-points): 74 s on 16 vCPUs (AMD EPYC).", "Together these used 30 vCPU-minutes.", "Of these, the runs added for a study of the band edges with spin–orbit coupling (methods run: r²SCAN+SOC) used 20 vCPU-minutes.", "A calculation may also rest on runs that weren't added for it."]}}